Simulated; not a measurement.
{"formula": "RbAgSeO4", "space_group": "P6_3", "property": "effective masses", "method": {"name": "r²SCAN without spin–orbit coupling or phonons, as the bare bands' conductivity masses, averaged over each edge's carriers at 300 K", "program": "The DFT code and BoltzTraP2 26.3.1", "known_error": "We have no test on bands as narrow as its holes', whose masses depend strongly on the functional, and whose real carriers often hop as small polarons, while in our tests the electrons' masses of 12 semiconductors were 8% off HSE06's."}, "notes": ["A carrier's mass is the harmonic mean over directions.", "The distance to the next band is the least at one k-point, among the states within 0.1 eV of the edge.", "Values are capped at 50 mₑ. A heavier mass is only rough, and the interpolation's noise can make it far too light.", "The remaining notes are on the crystal's structure and ground state.", "r²SCAN puts Cu's and Ag's filled d levels too high, so such a compound's gap is typically 0.8 to 1.5 eV too narrow, and can close."], "values": {"electron_mass_mₑ": 0.49, "electron_masses_by_direction_mₑ": {"in the ab plane": 0.45, "along c": 0.57}, "electron_density_of_states_mass_mₑ": 0.48, "effective_density_of_conduction_states_at_300_K_per_cm3": 8.4e+18, "conduction_bottom_at": "Γ", "distance_to_the_next_conduction_band_eV": 1.14, "hole_mass_mₑ": 4.0, "hole_masses_by_direction_mₑ": {"in the ab plane": 2.7, "along c": "over 50"}, "hole_density_of_states_mass_mₑ": 14, "effective_density_of_valence_states_at_300_K_per_cm3": 1.3e+21, "valence_top_at": "M", "distance_to_the_next_valence_band_eV": 0.0}, "structure": {"cell": {"a": 5.656, "c": 9.508}, "sites": [["Rb", "2a", 0, 0, 0], ["Ag", "2b", "1/3", "2/3", 0.2231], ["Se", "2b", "1/3", "2/3", 0.7974], ["O", "2b", "1/3", "2/3", 0.9702], ["O", "6c", 0.0885, 0.7214, 0.7396]], "relaxed_in": "r²SCAN", "starting_structure": "a calculated one, made by putting other elements into a structure from the Materials Project or the Crystallography Open Database and relaxing it with the learned potential PET-OMat"}, "ground_state": {"method": "r²SCAN", "program": "dft", "energy_above_hull_meV_per_atom": 19, "magnetic_order": "none"}, "notes_on_the_results": {"notes": ["Holes, whose edge lies at M: 2.67 mₑ in the ab plane and 450 along c, with a harmonic mean of 3.99. Their density-of-states mass, with all bands and valleys, is 13.9 mₑ. At the edge's own wavevector, the next band lies 0.01 eV lower. Among the states within 0.1 eV of the edge, that vertical distance falls to zero."]}, "run_times": {"this_property": ["r²SCAN single point with band energies, 2 runs (14 atoms, 48 k-points, bands at 36 k-points): 12 to 40 s each on 4 vCPUs.", "r²SCAN single point with band energies, 3 runs (14 atoms, 48 k-points): from 15 s (bands at 196 k-points) to 31 s (bands at 320 k-points) on 16 vCPUs, summing to 74 s.", "BoltzTraP2, band interpolation and Boltzmann transport (14 atoms, 6 bands, 228 irreducible k-points): 5 s on 4 vCPUs (Intel Xeon).", "Together these used 24 vCPU-minutes."]}}